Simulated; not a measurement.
{"formula": "AgIn2SbTe2", "space_group": "Cmc2_1", "property": "relaxed structure and formation energy", "method": {"name": "r²SCAN+rVV10", "program": "dft", "known_error": "On compounds with a large volume per atom in our tests, it missed measured formation enthalpies by 0.06 eV per atom and volumes by 1.7% on average. Its competing phases and elements may have used any of our builds. Put on one zero, their energies agreed within 0.13 meV per atom in nine of ten, but about one magnetic run in fifty ended in another state."}, "notes": ["A learned potential took the relaxation's first steps, and DFT finished it. No distortion of lower symmetry was looked for, except any that an order of spins or orbitals brings, so the crystal may be unstable against one.", "The values with spin–orbit coupling rest on a further run, with no atom moved. All the others leave it out.", "The hull is built from a list of measured and predicted phases of these elements, in the same method. Most of those were relaxed by a learned potential and then loosely by DFT, which in a few left the potential's cell as it was.", "In our tests the cohesive energies of 22 transition metals missed by 0.4 eV per atom on average, and a compound carries its elements' errors in proportion.", "The formation energy is relative to fcc Ag, fcc In, rhombohedral Sb and trigonal Te.", "Our list of phases has no other structure of this formula, so none was compared.", "r²SCAN+rVV10 puts Cu's and Ag's filled d levels too high, so such a compound's gap is typically 0.6 to 1.1 eV too narrow, and can close."], "caution": "Some of these results are doubtful; see the notes after them.", "structure": {"cell": {"a": 13.727, "b": 7.895, "c": 7.571}, "sites": [["Ag", "4a", 0, 0.1789, 0], ["In", "8b", 0.154, 0.3202, 0.4859], ["Sb", "4a", 0, 0.1376, 0.3532], ["Te", "8b", 0.168, 0.3369, 0.8666]], "relaxed_in": "r²SCAN+rVV10", "before_relaxation": {"source": "a calculated one from the Alexandria database", "space_group": "Cmc2_1", "cell": {"a": 13.964, "b": 8.025, "c": 7.682}, "sites": [["Ag", "4a", 0, 0.1765, 0], ["In", "8b", 0.1547, 0.3215, 0.4845], ["Sb", "4a", 0, 0.1387, 0.3533], ["Te", "8b", 0.1672, 0.335, 0.8663]]}}, "values": {"formation_energy_eV_per_atom": -0.208, "energy_above_hull_meV_per_atom": 85, "cohesive_energy_eV_per_atom": 2.92, "band_gap_eV": 0.24, "gap_is_direct": false, "least_direct_gap_eV": 0.36, "density_g_per_cm3": 5.78, "volume_Å3_per_atom": 34.18, "magnetic_order": "none", "formation_energy_with_spin_orbit_eV_per_atom": -0.204, "band_gap_with_spin_orbit_eV": 0.16, "least_direct_gap_with_spin_orbit_eV": 0.2, "dimensions_of_bonding": 3, "is_polar": true, "nearest_neighbours_Å": {"Ag–Sb": 2.69, "In–Sb": 2.75, "Ag–Te": 2.81}, "neighbours": {"Ag": "2 Sb at 2.69 and 2.73 Å and 2 Te at 2.81 Å [AgSb₂Te₂ tetrahedron, angles 105 to 114°]", "In": "1 Sb at 2.75 Å and 3 Te (1 at 2.86 and 2 at 2.89 Å) [InSbTe₃ tetrahedron, angles 105 to 116°]", "Sb": "2 Ag at 2.69 and 2.73 Å and 2 In at 2.75 Å", "Te": "1 Ag at 2.81 Å and 3 In (1 at 2.86 and 2 at 2.89 Å) [TeAgIn₃ tetrahedron, angles 105 to 113°]"}, "lowest_mixture_of_other_formulas": [{"formula": "InTe", "space_group": "R3m", "share_of_atoms": 0.667, "formation_energy_eV_per_atom": -0.439, "structure_is_by_analogy": true}, {"formula": "Ag", "share_of_atoms": 0.167}, {"formula": "Sb", "share_of_atoms": 0.167}], "energy_above_that_mixture_meV_per_atom": 85}, "notes_on_the_results": {"notes": ["With a gap as narrow as this crystal's, r²SCAN+rVV10 can put the wrong valley lowest, as it does in Ge.", "Through its 3 Te, In shares corners with 6 In (In–Te–In 110 to 111°). That count leaves out Ag and Sb.", "No moments survive from a start with parallel spins.", "The band gap is indirect, from the zone-boundary point k = (1, 0, 0) to Γ. The least direct gap lies at a point near k = (0.01, 0.04, 0). Here k is in the reciprocal axes of the conventional cell.", "Spin–orbit coupling changes the gap by at most a third, and on average narrows the direct gaps by under a third of the least one, so the bands are taken not to be inverted by it."]}, "run_times": {"relaxation_and_ground_state": ["The learned potential PET-MAD, first guess at the structure, which DFT may not use (12 atoms): 15 s on 4 vCPUs (AMD EPYC).", "r²SCAN+rVV10 single point, 6 runs (12 atoms): from 12 s (36 k-points, light settings) to 36 s (128 k-points) on 4 vCPUs (AMD EPYC), summing to 2.5 min.", "r²SCAN+rVV10 relaxation (12 atoms, 48 k-points, 6 steps): 16 s on 16 vCPUs (AMD EPYC).", "r²SCAN+rVV10 single point with band energies (12 atoms, 72 k-points, bands at 76 k-points): 26 s on 16 vCPUs (AMD EPYC).", "r²SCAN+rVV10 single point with band energies, 5 runs (12 atoms, 72 k-points): from 28 s (bands at 7 k-points) to 31 s (bands at 10 k-points) on 4 vCPUs (AMD EPYC), summing to 2.5 min.", "r²SCAN+rVV10+SOC single point with band energies, 2 runs (12 atoms, 36 k-points): 33 s (with a search for the band edges over many further k-points) and 38 s (bands at 14 k-points) on 16 vCPUs (AMD EPYC).", "Together these used 51 vCPU-minutes."]}}